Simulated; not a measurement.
{"property": "binding energies and charge levels of a defect pair", "host": "4H-SiC", "formula": "SiC", "space_group": "P6_3mc", "defect": "Ga on a site of Si next to N on a site of C", "symbol": "Ga_Si–N_C", "method": "The defects' values and the gaps are calculated by DFT, and not measured. The main ones are the hybrid HSE06's, with r²SCAN's beside them where those were obtained. The program is the DFT code, a plane-wave PAW code, at 420 eV, with one mean-value k-point in each supercell. In every functional the cell is held at r²SCAN's lattice, and the host's sites and the distances between them are r²SCAN's. At each charge r²SCAN relaxed many starts in the small cell (sites, bonds made or broken, spins and random moves), and the best of those in the main cell. HSE06 then relaxed the best few at the charges that might be stable, with further starts where a carrier might settle on one atom. In the main cell the lowest states' energies add r²SCAN's change from that k-point to a 2×2×2 mesh. Charged cells have Kumagai and Oba's correction (Phys. Rev. B 89, 195205), by our own code, with the static permittivity. Band edges are the perfect crystal's in the same functional, a hybrid's from a coarse mesh plus r²SCAN's change to a fine one, and they aren't shifted to the measured gap. As a check of the size, r²SCAN's lowest structures were relaxed again in the large cell. There is no spin–orbit coupling, dispersion term or vibrational energy. Each run's spin is collinear and fixed. Open shells with no net spin were tried only on dangling bonds in a covalent crystal, or where some moments had turned over by themselves. Holes on separate anions were mostly tried only with parallel spins, so their net spin is undecided.", "known_error": "Against 60 measured levels of pairs, most of them in Si and none a deep one in an oxide, this method's HSE06 missed by 0.09 eV on average and by at most 0.42, so close levels or spins may be in the wrong order, and 14 of the 60 came out metastable or at or beyond a band's edge. Against 18 measured binding energies HSE06 missed by 0.21 eV on average and by at most 0.74, nearly always binding too strongly. Other functionals' values weren't checked against measurements. Levels in wide-gap oxides and nitrides are probably less sure, since they move with the share of exact exchange. The large cell moved about 95% of r²SCAN's levels and bindings by 0.09 eV or less, though it tends to move a layered host's further. Searching 61 defects again, with three times the random moves, found a lower state in HSE06 for 5 of them, by 0.2 to 0.5 eV, and at 7 of 183 stable charges.", "definitions": "The two parts are nearest neighbours of their kinds of site, and an interstitial lies beside its partner or on an atom beside it. A binding energy is the separate parts' energy less the pair's, so it's positive where they attract. At a fixed charge the parts share it in the cheapest way that their counted states allow, which may leave a hole (h⁺) or an electron (e⁻) to the crystal. At a given Fermi level each has its own stable charge, and electrons come and go at that level. A neutral defect is the lowest of its neutral state and its charged ones with their carriers given to the crystal, at the band's edge or self-trapped. Each charge has the lowest sites, shape and spin that were found for it, so a level may join states on unlike sites. Levels are thermodynamic. Stable charges, structures and unlabelled values are HSE06's. A level at or just beyond an edge is of a localised state, and may lie inside the real gap, above all where HSE06's is too narrow. Another functional's values are for the same charges, from its own valence band, and may lie outside its own gap. They're left out where no such state was obtained in it, or its lowest isn't counted. A state isn't counted if a carrier has over 30% of its weight spread on the far half of the atoms, so shallow, hydrogen-like levels are missing, and such a donor or acceptor shows as charged across the gap. Nor is one in which the host breaks down at an extreme charge, by joining its anions with more holes than the parts bring or by further atoms leaving their sites, though most that have a milder charge's shape do count, as do most pairs with v_O at +2. Such states weren't searched in full. A state's energy is its cell's less the perfect cell's, with its electrons exchanged at the valence band's top and no reservoir for its atoms. Its nearest atoms are in Å from its middle. An atom's moment is the spin in its share of the cell, which can be a neighbour's dangling bond's. A small v is a vacancy.", "notes_with_values_in_HSE06_unless_they_name_another_method": [], "band_gap_eV": {"HSE06": 3.14, "r2SCAN": 2.6}, "binding_energies": {"at_fixed_charge": [{"reaction": "Ga_Si(-1) + N_C(+1) → Ga_Si–N_C(0)", "binding_eV": {"HSE06": 0.96, "r2SCAN": 0.94, "r2SCAN_in_the_large_cell": 0.94}}], "by_fermi_level_in_HSE06": [{"fermi_level": "the valence band's top", "reaction": "Ga_Si(0) + N_C(+1) + e⁻ → Ga_Si–N_C(0)", "binding_eV": {"HSE06": 0.73}}, {"fermi_level": "mid-gap", "reaction": "Ga_Si(-1) + N_C(+1) → Ga_Si–N_C(0)", "binding_eV": {"HSE06": 0.96}}, {"fermi_level": "the conduction band's bottom", "reaction": "Ga_Si(-1) + N_C(+1) → Ga_Si–N_C(0)", "binding_eV": {"HSE06": 0.96}}], "between_neutral_defects_in_HSE06": {"binding_eV": {"HSE06": 3.87}, "with_their_carriers_in_the_crystal": ["N_C(+1)"]}, "further_apart_in_r2SCAN": {"charge": 0, "about": "Some pairings beyond nearest neighbours, on the nearest pair's kinds of site, each relaxed once at its spin, with no search. A negative energy means that it's bound more strongly.", "pairings": [{"sites_apart_Å": 3.61, "energy_above_the_nearest_pair_eV": {"r2SCAN": 0.57}}, {"sites_apart_Å": 3.62, "energy_above_the_nearest_pair_eV": {"r2SCAN": 0.57}}]}}, "stable_charges_in_HSE06": [0], "charge_transition_levels": [], "parts_alone": {"Ga_Si": {"stable_charges_in_HSE06": [0, -1], "charge_transition_levels": [{"transition": "(0/-1)", "above_valence_band_eV": {"HSE06": 0.23, "r2SCAN": 0.11}, "below_conduction_band_in_HSE06_eV": 2.91}]}, "N_C": {"stable_charges_in_HSE06": [1], "charge_transition_levels": []}}, "states": [{"method": "HSE06, with r²SCAN's change to the finer mesh in its energy", "charge": 0, "stable_for_fermi_levels_eV": [0.0, 3.14], "net_spin_μB": 0, "structure": "One Ga lies on a 4-fold site of Si, with 3 C at 1.97 Å and 1 N at 2.08 Å. One N lies on a 4-fold site of C, with 3 Si at 1.85 Å and 1 Ga at 2.08 Å. Those two atoms are 2.08 Å apart.", "energy_eV": {"HSE06": -3280.34}, "of_which_Kumagai_Oba_correction_eV": 0, "nearest_atoms": ["Ga 0.00 0.00 -1.04", "N 0.00 0.00 1.04", "Si 1.54 -0.89 1.54", "Si -1.54 -0.89 1.54", "Si 0.00 1.78 1.54", "C 1.63 -0.94 -1.65", "C 0.00 1.88 -1.65", "C -1.63 -0.94 -1.65"], "next_state_found": {"method": "HSE06, with r²SCAN's change to the finer mesh in its energy", "higher_by_eV": {"HSE06": 0.03}, "net_spin_μB": 0, "structure": "One N lies on a 4-fold site of C, with 3 Si at 1.84 to 1.85 Å and 1 Ga at 2.09 Å. One Ga lies on a 4-fold site of Si, with 3 C at 1.97 to 1.98 Å and 1 N at 2.09 Å. Those two atoms are 2.09 Å apart."}}], "search": {"charges_tried": [-2, -1, 0, 1, 2], "r2SCAN_relaxations_in_the_small_cell": 236, "r2SCAN_relaxations_in_the_main_cell": 8, "HSE06_relaxations": 3}, "host_crystal": {"lattice": "relaxed in r²SCAN", "primitive_cell_Å": ["3.0775 0.0000 0.0000", "-1.5388 2.6652 0.0000", "0.0000 0.0000 10.0765"], "atoms_Å": ["Si 0.0000 0.0000 10.0762", "Si 0.0000 0.0000 5.0380", "Si 0.0000 1.7768 2.5194", "Si 1.5388 0.8884 7.5577", "C 0.0000 0.0000 1.8885", "C 0.0000 0.0000 6.9268", "C 0.0000 1.7768 4.4143", "C 1.5388 0.8884 9.4526"], "static_permittivity_in_r2SCAN_xx_yy_zz": [9.7, 9.7, 10.4], "supercells": {"small": {"atoms": 96, "nearest_image_Å": 10.7}, "main": {"atoms": 160, "nearest_image_Å": 12.3, "matrix": [[0, 4, 0], [2, -1, -1], [-5, -2, 0]], "k_point": [0.188, 0.145, 0.25]}, "large": {"atoms": 320, "nearest_image_Å": 15.9}}}, "run_times": ["search of many r²SCAN relaxations, four at a time, in the small cell, 9 runs (96 atoms): 428 to 1,002 s each on 16 vCPUs (AMD EPYC).", "r²SCAN relaxation, in the main cell, 11 runs: 28 to 66 s each on 8 vCPUs (AMD EPYC, Intel Xeon).", "HSE06 band edges, in the primitive cell (8 atoms): 8 s on 32 vCPUs (AMD EPYC).", "r²SCAN band edges, in the primitive cell, 2 runs (8 atoms): 6 to 10 s each on 32 vCPUs (AMD EPYC).", "HSE06 relaxation, in the main cell, 4 runs: 5 s each on one H100.", "r²SCAN single point, in the main cell on 2×2×2 k-points, 9 runs: 29 to 40 s each on 16 vCPUs (AMD EPYC).", "r²SCAN single point, in the main cell, 3 runs: 21 to 27 s each on 8 vCPUs (AMD EPYC).", "r²SCAN relaxation, in the large cell: 31 s on 32 vCPUs (AMD EPYC).", "r²SCAN relaxation, in the large cell: 4 s on one H100."]}